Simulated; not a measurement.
{"what": "Modifying a surface, as before an etch: added Br, on bare Mo(100)", "coverage": "2 Br atoms in the cell, which is 2.5 per nm², or 1/4 for each (1×1) cell of the unreconstructed face", "series": "The coverage changes, through 1, 2, 4, 6, 8 and 12 in the cell.", "method": "Plane-wave PAW DFT in our DFT code, with a smooth cutoff centred on 570 eV, a shifted 4×4 mesh, a dipole correction, and Gaussian smearing of 0.2 eV, extrapolated to zero. Slabs and gases were relaxed in r²SCAN+rVV10. RPBE and rev-vdW-DF2 are single points on the r²SCAN+rVV10 structures and lattice, and of those only rev-vdW-DF2 has dispersion. The cell keeps the untreated lattice, so a modified layer can be strained. Energies have no zero-point, thermal or spin–orbit terms, and none is a barrier. Each slab's energy had a search for lower electronic states, spin-polarised ones included. Each gas is the lowest of a few shapes, in each functional's own lowest spin, which needn't be the measured ground state.", "starting_surface": "Mo₅₆, over 79.1 Å². The slab was cut from the bulk crystal, with 7 atomic layers. The lowest 2 are held at the bulk's places. It lacks any reconstruction that needs a larger cell or another number of atoms, which the real clean face can have.", "search": "Basin hopping with short anneals, on the learned potentials PET-MAD-XS and PET-MAD-S (1.6), which have no spin, tried 7,759 structures, with the added atoms on the surface, in its bonds and beneath it. The lowest structures with other added elements were also tried here, first on a learned potential. The surface's own atoms could move, but none was added or lost. A structure didn't count if a molecule had come off, if two like added atoms had bonded, if one lay among the held atoms, or if it stood over 6 Å above the starting top. DFT calculated 10 of them and relaxed 7, with PET-MAD-S choosing the optimiser's steps. 6 others went uncalculated, for want of time. The lowest in this cell needn't be the real surface's form, nor one that it can reach.", "known_errors": "This kind's check against measurements passed for structures, and missed for energies and levels. In r²SCAN+rVV10, 25 bond lengths of adatoms on metals, Si and Ge were off by a mean 1.3% (0.03 Å), and the commonest site was right in all 30 layers, though for I on Ni(100) the lowest structure was a rebuilt one, and not the measured overlayer. It overbound H, O, Cl and I on metals by a mean 12% of the bond to the free atom (0.41 eV in 14 cases, against a mark of 8%), and by 28% in the four with a halogen. On those 14, rev-vdW-DF2 erred by 12% and RPBE by 5%. They take the lowest calculated coverage, which can be below the measured one. In r²SCAN+rVV10, eight changes of a work function, ionisation energy or electron affinity were off by a mean 38% (0.51 eV, against a mark of 25%), and 11 of 12 measured signs were right. The largest error was 87% (2.6 eV), for O on diamond, where the search found a rebuilt layer that the real surface needn't have. Against nine measured enthalpies of reactions among main-group gases, the bare electronic energies were off by a mean 2% (0.16 eV) in r²SCAN+rVV10, 8% in RPBE, 5% in rev-vdW-DF2 and 2% in HSE06. Against four of tungsten's fluorides, which also lack spin–orbit coupling, r²SCAN+rVV10 overbound by a mean 7% (0.9 eV). Removal energies haven't been checked against measurements, and aren't etch rates. They can jump by several eV between coverages, with how well the hole heals. Of about 1,600 whose remaining atoms another calculation also reached, a fifth were over 10% lower with the rest in its lowest known form. RPBE's removal energies can be far below the others'. In one test each on Si, TiN and HfO₂, relaxing the slabs in RPBE at its own volume raised them by 1, 5 and 19% (up to 0.65 eV), which closed under a fifth of that difference. A second search, twice as hard and from another seed, ended over 0.05 eV a cell above or below the first in 3 of 78 plain overlayers, and in 33 of 76 rebuilt layers. Those 33 differed by a median 3% of the mean reaction energy (0.04 eV), and four by over 10%. On the same structures and one k-point, VASP differed from our DFT code by a mean 0.7% in both 173 reaction energies (0.01 eV) and 100 removal energies (0.03 eV). ", "doubts": ["Some of these results are doubtful; see the notes after them."], "lowest_structure_in_r²SCAN+rVV10": "The added atoms lie on the surface, and break none of its back bonds.", "reaction_energies_eV (negative is downhill)": [{"reaction": "1/2 Br₂(g) → Br(surface)", "mean_from_the_starting_surface": {"r²SCAN+rVV10": -3.28, "RPBE": -2.55, "rev-vdW-DF2": -3.04}, "methods_on_its_sign": "they agree", "mean_from_1_to_2_in_the_cell": {"r²SCAN+rVV10": -3.31, "RPBE": -2.58, "rev-vdW-DF2": -3.12}}, {"reaction": "Br(g) → Br(surface)", "mean_from_the_starting_surface": {"r²SCAN+rVV10": -4.45, "RPBE": -3.67, "rev-vdW-DF2": -4.28}, "methods_on_its_sign": "they agree"}, {"reaction": "HBr(g) → Br(surface) + 1/2 H₂(g)", "mean_from_the_starting_surface": {"r²SCAN+rVV10": -2.76, "RPBE": -2.08, "rev-vdW-DF2": -2.6}, "methods_on_its_sign": "they agree"}], "taking_off_an_atom": {"about": "The energy to take one atom of the surface into the gas, alone or with ligands from within 5 Å. PET-MAD-S ranked up to 12 unlike atoms that have enough within that reach, mostly with only their own and the nearest others, and DFT relaxed what the easiest of those left behind. That had no further search, so each value is an upper bound on its reaction's energy in this cell. A lone atom was taken from a modified site. Bonds and moves are net changes, since a like atom can drop into the hole. Only these products were tried.", "from_this_surface": [{"leaves_as": "Mo(g)", "its_unpaired_electrons_in_r²SCAN+rVV10": 6, "energy_eV": {"r²SCAN+rVV10": 6.49, "RPBE": 6.01, "rev-vdW-DF2": 7.25}, "methods_on_the_sign": "they agree", "bonds_cut": {"Mo–Mo": 4, "Mo–Br": 1}, "atoms_tried": 1, "largest_move_of_the_rest_Å": 0.19, "doubts": ["Some of these results are doubtful; see the notes after them."], "with_the_rest_in_its_lowest_known_form": {"about": "Another calculation reached a lower structure of the remaining atoms, by taking MoBr₄ off the surface with added Br (6 in the cell). Getting there from this one may take several hops, which weren't calculated.", "energy_eV": {"r²SCAN+rVV10": 6.27, "RPBE": 5.85, "rev-vdW-DF2": 7.09}, "doubts": ["Some of these results are doubtful; see the notes after them."], "notes_on_the_results": {"doubts": ["It's magnetic in r²SCAN+rVV10 (11.6 μB over all atoms) but hardly or not at all in RPBE, so that may be r²SCAN's known excess of magnetism."]}}, "notes_on_the_results": {"doubts": ["It's magnetic in r²SCAN+rVV10 (12.3 μB over all atoms) but hardly or not at all in RPBE, so that may be r²SCAN's known excess of magnetism."]}}], "from_the_starting_surface": [{"leaves_as": "Mo(g)", "its_unpaired_electrons_in_r²SCAN+rVV10": 6, "energy_eV": {"r²SCAN+rVV10": 6.42, "RPBE": 5.95, "rev-vdW-DF2": 7.12}, "methods_on_the_sign": "they agree", "bonds_cut": {"Mo–Mo": 6}, "atoms_tried": 3, "largest_move_of_the_rest_Å": 0.22, "doubts": ["Some of these results are doubtful; see the notes after them."], "notes_on_the_results": {"doubts": ["It's magnetic in r²SCAN+rVV10 (11.4 μB over all atoms) but hardly or not at all in RPBE, so that may be r²SCAN's known excess of magnetism."]}}]}, "the_modified_layer": {"about": "All in r²SCAN+rVV10, as means over each group. For the surface's own atoms, two numbers are the values before and after the modification. Bonds are judged by distance. A back bond joins two of the starting surface's atoms, other than H and terminal groups, and counts as broken once it's 25% longer or another atom has gone into it. ICOHP (more negative for a stronger covalent bond, and not a bond energy) and the bond order ICOBI come from our DFT code's own, still provisional projection, and compare only between bonds of the same elements. Bader's charges are left out where their basins are in doubt. Löwdin's depend on the projection, and show only trends.", "added_atoms": [{"atoms": "2 Br, bonded to 4 Mo", "height_over_those_Å": 1.9, "Bader_charge_e": -0.63, "Löwdin_charge_e": -0.23, "Br–Mo": {"length_Å": 2.799, "ICOHP_eV": -1.39, "ICOBI": 0.22}}], "lowest_and_highest_added_atom_over_the_starting_top_Å": [1.89, 1.89], "mean_distance_to_the_nearest_like_added_atom_Å": {"Br": 6.29}, "the_surface's_atoms": [{"atoms": "8 Mo, bonded to 1 Br of the added atoms", "rise_Å": -0.01, "Bader_charge_e": [-0.1, 0.04], "change_of_Löwdin_charge_e": 0.07, "size_of_the_Hirshfeld_moment_μB": [0, 0.06], "back_bonds_an_atom": {"before": 6.0, "kept": 6.0}, "kept_back_bonds": {"to": "Mo", "length_Å": [2.713, 2.817], "ICOHP_eV": [-2.18, -1.91], "ICOBI": [0.605, 0.526]}}], "broken_back_bonds_in_the_cell": 0, "the_cell's_net_and_summed_absolute_moments_μB": {"before": [6.67, 10.8], "after": [7.31, 11.6], "note": "9.2 of that last sum lies on the held atoms at the slab's back, and not in the modified layer."}}, "levels_eV": {"work_function_before_and_after": {"r²SCAN+rVV10": [4.15, 4.16], "RPBE": [3.91, 3.93], "rev-vdW-DF2": [4.36, 4.31]}, "its_change": {"r²SCAN+rVV10": 0.0, "RPBE": 0.02, "rev-vdW-DF2": -0.05}}, "other_structures": {"others_that_r²SCAN+rVV10_relaxed_to_within_0.01_to_0.2_eV_a_cell": 3, "some_with_other_sites_or_bonds (which needn't be the next lowest)": [{"r²SCAN+rVV10_energy_above_this_one_eV_a_cell": 0.01, "added_atoms": "1 Br bonded to 2 Mo; 1 Br bonded to 4 Mo. Broken bonds of the surface's own: 0."}]}, "structure": {"about": "Relaxed in r²SCAN+rVV10, in Cartesian Å, and without its 32 deepest atoms.", "cell": [[8.893, 0.0, 0.0], [0.0, 8.893, 0.0], [0.0, 0.0, 29.0]], "added": ["Br 0.00 0.00 13.19", "Br 4.45 4.45 13.19"], "others": ["Mo 2.39 4.44 11.29", "Mo 6.84 8.89 11.29", "Mo 8.89 6.84 11.29", "Mo 4.44 2.39 11.29", "Mo 8.89 2.06 11.29", "Mo 4.44 6.51 11.29", "Mo 2.06 8.89 11.29", "Mo 6.51 4.44 11.29", "Mo 0.00 4.45 9.94", "Mo 4.45 8.89 9.94", "Mo 2.22 2.22 9.87", "Mo 6.67 6.67 9.87", "Mo 2.22 6.67 9.87", "Mo 6.67 2.22 9.87", "Mo 0.00 0.00 9.75", "Mo 4.45 4.45 9.75", "Mo 2.20 4.45 8.26", "Mo 0.00 6.65 8.26", "Mo 6.65 0.00 8.26", "Mo 4.45 2.20 8.26", "Mo 0.00 2.24 8.26", "Mo 2.24 0.00 8.26", "Mo 4.45 6.69 8.26", "Mo 6.69 4.45 8.26"]}, "notes_on_the_results": {"doubts": ["It's magnetic in r²SCAN+rVV10 (11.6 μB over all atoms) but hardly or not at all in RPBE, so that may be r²SCAN's known excess of magnetism.", "Of the starting surface: It's magnetic in r²SCAN+rVV10 (10.8 μB over all atoms) but hardly or not at all in RPBE, so that may be r²SCAN's known excess of magnetism."]}, "run_times": ["r²SCAN+rVV10 relaxation of the starting surface in our DFT code, with other functionals' single points (56 atoms): 2,791 s on 32 vCPUs (AMD EPYC).", "r²SCAN+rVV10 relaxations of a gas in our DFT code, with other functionals' single points, 5 runs (1 to 2 atoms): 29 to 924 s each on 8 vCPUs (AMD EPYC).", "r²SCAN+rVV10 relaxations with the treatment undone, in our DFT code (56 atoms): 1,593 s on 32 vCPUs (AMD EPYC 9755).", "r²SCAN+rVV10 relaxations of the surfaces that products leave behind, in our DFT code, with other functionals' single points, 2 runs (55 to 57 atoms): 1,841 to 2,014 s each on 32 vCPUs (AMD EPYC, Intel Xeon).", "basin hopping on the learned potentials PET-MAD-XS and PET-MAD-S (1.6), 2 runs (58 atoms): 353 to 603 s each on 16 vCPUs (AMD EPYC, Intel Xeon).", "r²SCAN+rVV10 relaxations of a coverage's candidates in our DFT code, with other functionals' single points (58 atoms): 18,923 s on 32 vCPUs (AMD EPYC).", "relaxations with a learned potential, and not DFT, 2 runs (58 atoms): 1 to 2 s each on one shared H100."]}